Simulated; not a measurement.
{"formula": "Mg5Au2Ge", "space_group": "Pbam", "property": "electric field gradients and quadrupole couplings", "method": {"name": "r²SCAN", "program": "dft", "known_error": "These runs use's own PAW data, which differ from the ground state's."}, "notes": ["The gradients are for atoms at rest. Vzz is the tensor's principal value of largest size. A coupling is the size of eQVzz/h, for the isotope's tabulated quadrupole moment Q (Stone, IAEA, INDC(NDS)-0833, 2021). A site's number counts its element's sites in the structure's order.", "Spin–orbit coupling is left out, which can move the gradients at and beside Au. In our tests it moved some heavy elements' by next to nothing, and Bi's in Bi₂Se₃ by over half."], "caution": "Some of these results are doubtful; see the notes after them.", "structure": {"cell": {"a": 6.344, "b": 11.209, "c": 4.345}, "sites": [["Mg", "2a", 0, 0, 0], ["Mg", "4g", 0.1484, 0.2744, 0], ["Mg", "4h", 0.1684, 0.6001, 0.5], ["Au", "4h", 0.0807, 0.8432, 0.5], ["Ge", "2c", 0, 0.5, 0]], "relaxed_in": "r²SCAN", "starting_structure": "a calculated one from the Alexandria database"}, "values": {"sites": {"Mg1": {"Vzz_1e21_V_per_m2": 1.46, "asymmetry": 0.32, "isotope": "25Mg", "quadrupole_coupling_size_MHz": 7.04, "highest_NQR_line_MHz": 2.07}, "Mg2": {"Vzz_1e21_V_per_m2": 0.47, "asymmetry": 0.85, "isotope": "25Mg", "quadrupole_coupling_size_MHz": 2.25, "highest_NQR_line_MHz": 0.61}, "Mg3": {"Vzz_1e21_V_per_m2": 0.92, "asymmetry": 0.4, "isotope": "25Mg", "quadrupole_coupling_size_MHz": 4.4, "highest_NQR_line_MHz": 1.28}, "Au": {"Vzz_1e21_V_per_m2": 13.6, "asymmetry": 0.1, "Vzz_axis": "at 43° to its shortest bond (to Mg)", "isotope": "197Au", "quadrupole_coupling_size_MHz": 179, "highest_NQR_line_MHz": 89.8}, "Ge": {"Vzz_1e21_V_per_m2": 10.5, "asymmetry": 0.42, "isotope": "73Ge", "quadrupole_coupling_size_MHz": 49.9, "highest_NQR_line_MHz": 8.19}}}, "ground_state": {"method": "r²SCAN", "program": "dft", "energy_above_hull_meV_per_atom": 77, "magnetic_order": "none"}, "notes_on_the_results": {"notes": ["At Au, a coarser mesh of k-points changes the gradient by 6%.", "Among the atoms of Au, Vzz lies along 2 different directions.", "By Löwdin's projections in the DFT code, Au's d orbitals hold 9.84 electrons, and dxy + dx²−y² − (dxz + dyz)/2 − dz² is −0.02, with z along the axis of Vzz. These counts move charge from anions to cations, so they compare only between sites with like neighbours, and to about 0.03 electron. A positive imbalance makes Vzz more positive, but uneven p orbitals, which aren't counted, often outweigh it.", "The gradient at Au is less sure than the known error says. Those of linear gold(I) were 11 to 38% too small, and those of square-planar gold(III) up to 1.9 mm/s off, most of all where the measured one is near zero.", "At Mg1, Mg2, Mg3 and Ge, a coarser mesh of k-points may change the gradient by up to a quarter, or by 0.04 × 10²¹ V/m² where it is small.", "Where the asymmetry is near 1, Vzz's sign and axis say little."]}, "run_times": {"this_property": ["r²SCAN single point with electric field gradients (16 atoms, 560 k-points): 2.2 min on 4 vCPUs (Intel Xeon).", "r²SCAN single point with electric field gradients on a coarser k-mesh as a check (16 atoms, 288 k-points): 52 s on 4 vCPUs (Intel Xeon).", "r²SCAN single point (16 atoms, 288 k-points): 28 s on 16 vCPUs (Intel Xeon).", "Together these used 20 vCPU-minutes."]}}